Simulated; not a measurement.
{"formula": "SrAg9Zn2", "space_group": "I4_1/amd", "property": "electric field gradients and quadrupole couplings", "method": {"name": "r²SCAN", "program": "dft", "known_error": "In our tests on 74 crystals, 83 quadrupole couplings of various elements lay typically 10% from the measured ones, and within 25% four times in five, though small ones can be far off."}, "notes": ["The gradients are for atoms at rest. Vzz is the tensor's principal value of largest size. A coupling is the size of eQVzz/h, for the isotope's tabulated quadrupole moment Q (Stone, IAEA, INDC(NDS)-0833, 2021). A site's number counts its element's sites in the structure's order."], "caution": "Some of these results are doubtful; see the notes after them.", "values": {"sites": {"Sr": {"Vzz_1e21_V_per_m2": null}, "Ag1": {"Vzz_1e21_V_per_m2": 4.07, "asymmetry": 0.0}, "Ag2": {"Vzz_1e21_V_per_m2": -3.37, "asymmetry": 0.74}, "Zn": {"Vzz_1e21_V_per_m2": 1.67, "asymmetry": 0.98, "isotope": "67Zn", "quadrupole_coupling_size_MHz": 4.93, "highest_NQR_line_MHz": 1.31}}}, "structure": {"origin_choice": 2, "cell": {"a": 11.225, "c": 7.223}, "sites": [["Sr", "4a", 0, 0.75, 0.125], ["Ag", "4b", 0, 0.25, 0.375], ["Ag", "32i", 0.1221, 0.0472, 0.1855], ["Zn", "8d", 0, 0, 0.5]], "relaxed_in": "r²SCAN", "starting_structure": "a calculated one from the Alexandria database"}, "ground_state": {"method": "r²SCAN", "program": "dft", "energy_above_hull_meV_per_atom": 11, "magnetic_order": "none"}, "notes_on_the_results": {"notes": ["In 10²¹ V/m², Vzz comes out as +0.05 (asymmetry 0.00) at Sr. That isn't given as a value, since it changes much with the k-points.", "At Ag1 and Ag2, a coarser mesh of k-points may change the gradient by up to a quarter, or by 0.04 × 10²¹ V/m² where it is small.", "Where the asymmetry is near 1, Vzz's sign and axis say little."]}, "run_times": {"this_property": ["r²SCAN single point with electric field gradients, 2 runs (24 atoms): 40 s (256 k-points) and 43 s (384 k-points) on 16 vCPUs (Intel Xeon)."]}}